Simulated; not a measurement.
{"formula": "Mn2As3", "space_group": "C2/m", "property": "relaxed structure and formation energy", "method": {"name": "r²SCAN", "program": "dft", "known_error": "On magnetic metals in our tests, it missed measured formation enthalpies by 0.08 eV per atom and volumes by 2% on average. Its competing phases and elements may have used any of our builds. Put on one zero, their energies agreed within 0.13 meV per atom in nine of ten, but about one magnetic run in fifty ended in another state."}, "notes": ["The hull is built from a list of measured and predicted phases of these elements, in the same method. Most of those were relaxed by a learned potential and then loosely by DFT, which in a few left the potential's cell as it was.", "In our tests the cohesive energies of 22 transition metals missed by 0.4 eV per atom on average, and a compound carries its elements' errors in proportion.", "The states at the Fermi level are averaged over about 0.1 eV.", "A label such as Mn1 counts that element's sites, in the structure's order.", "The formation energy is relative to antiferromagnetic δ-Mn (lower in r²SCAN than its usual form) and black As (not its usual form).", "Our list of phases has no other structure of this formula, so none was compared.", "r²SCAN can give a metal moments that are too large, or that the real one lacks, and can choose the wrong order.", "r²SCAN's large moments on Mn made several metals' volumes over 5% too large in our tests."], "values": {"formation_energy_eV_per_atom": -0.291, "energy_above_hull_meV_per_atom": 65, "cohesive_energy_eV_per_atom": 3.31, "band_gap_eV": 0.0, "states_at_fermi_level_per_eV_per_atom": 0.27, "unenhanced_sommerfeld_coefficient_mJ_per_K2_per_mol_of_atoms": 0.64, "density_g_per_cm3": 6.03, "volume_Å3_per_atom": 18.43, "magnetic_order": "ferromagnetic", "kind_of_order_is_decided_in_this_method": true, "net_moment_μB_per_formula_unit": 6.19, "dimensions_of_bonding": 3, "is_polar": false, "nearest_neighbours_Å": {"As–As": 2.44, "Mn–As": 2.47}, "neighbours": {"Mn1": "6 As at 2.48 to 2.59 Å and 1 Mn at 3.04 Å [MnAs₆ octahedron, angles 86 to 95°]", "Mn2": "6 As at 2.47 to 2.54 Å and 1 Mn at 3.04 Å [MnAs₆ octahedron, angles 87 to 95°]", "As1": "4 Mn (2 at 2.47, 1 at 2.50 and 1 at 2.53 Å)", "As2": "4 Mn (3 at 2.48 and 1 at 2.55 Å)", "As3": "1 As at 2.44 Å and 4 Mn (2 at 2.54 and 2 at 2.59 Å)"}, "lowest_mixture_of_other_formulas": [{"formula": "MnAs", "space_group": "P6_3/mmc", "share_of_atoms": 0.8, "formation_energy_eV_per_atom": -0.446, "structure_is_from": "the Materials Project"}, {"formula": "As", "share_of_atoms": 0.2}], "energy_above_that_mixture_meV_per_atom": 65}, "structure": {"cell": {"a": 12.82, "b": 3.65, "c": 9.584, "beta": 124.74}, "sites": [["Mn", "4i", 0.1201, 0, 0.3422], ["Mn", "4i", 0.2467, 0, 0.1541], ["As", "4i", 0.1197, 0, 0.8372], ["As", "4i", 0.3571, 0, 0.4669], ["As", "4i", 0.3978, 0, 0.8617]], "relaxed_in": "r²SCAN", "before_relaxation": {"source": "a guess, made by putting other elements into another crystal's structure, and relaxing or resizing it with learned potentials", "space_group": "C2/m", "cell": {"a": 12.979, "b": 3.541, "c": 9.447, "beta": 122.47}, "sites": [["Mn", "4i", 0.1133, 0, 0.3419], ["Mn", "4i", 0.2407, 0, 0.1387], ["As", "4i", 0.117, 0, 0.828], ["As", "4i", 0.337, 0, 0.4478], ["As", "4i", 0.4002, 0, 0.868]]}}, "notes_on_the_results": {"notes": ["DFT reaches this structure both by itself and after a learned potential has taken the relaxation's first steps. No distortion of lower symmetry was looked for, except any that an order of spins or orbitals brings, so the crystal may be unstable against one.", "Through its 6 As, each Mn shares a face with 1 Mn, edges with 4 Mn, and corners with 7 Mn (Mn–As–Mn 122 to 136°)."]}, "run_times": {"relaxation_and_ground_state": ["The learned potential PET-OMat, first guess at the structure, which DFT may not use (10 atoms): 8 s on 4 vCPUs (AMD EPYC).", "r²SCAN single point, 2 runs (10 atoms, spin-polarised): 13 s (81 k-points) and 14 s (54 k-points) on 4 vCPUs (AMD EPYC).", "r²SCAN single point, 32 runs (spin-polarised): from 9 s (10 atoms, 288 k-points, light settings) to 75 s (20 atoms, 324 k-points) on 16 vCPUs, summing to 11 min.", "r²SCAN relaxation, 7 runs (spin-polarised): from 16 s (10 atoms, 108 k-points, 5 steps) to 71 s (20 atoms, 120 k-points, 7 steps) on 16 vCPUs (AMD EPYC), summing to 4.3 min.", "r²SCAN single point with band energies (10 atoms, 648 k-points, bands at 314 k-points, spin-polarised): 34 s on 16 vCPUs (AMD EPYC).", "Together these used 4.3 vCPU-hours."]}}